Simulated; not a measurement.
{"material": "amorphous Ge₃₉Se₅₃S₈", "family": "infrared chalcogenide glasses", "design": {"base": "Se", "second": "Ge", "second_percent": 39, "third": "S", "third_percent": 8, "fourth": null, "fourth_percent": 0}, "nominal_atomic_percent": {"Ge": 39.0, "S": 8.0, "Se": 53.0}, "method": "One cell of this glass, which learned potentials quenched from the melt and DFT then relaxed. One cell's values scatter about the glass's. The melts were cooled under a load, which was chosen to bring six trial glasses near their measured densities. So fast a quench leaves more disorder than a real glass has, and the composition may really crystallise or unmix. VASP then calculated the cells in r²SCAN+rVV10 at one k-point, without spin. A learned potential proposes how the ions follow a strain or a field, and directions in which it slides are pinned. That can leave one cell's modulus a fifth too high. The moduli are Voigt's averages, an upper bound. Neighbours are counted within 0.4 Å of the sum of their covalent radii but not across four-membered rings, and their means are over the atoms. The mean bond length averages each kind of bond's median. The formation energy is from the elements' crystals and molecules, with no correction. The electrons' responses are plain r²SCAN's. The spectrum is of independent electrons on a finer mesh, with the empty bands raised by HSE06's shift. Tauc's line is fitted where α is 100,000 to 400,000 per cm. The index is at 1550 nm, from that spectrum alone. The index leaves out the defects' absorption, below the Tauc gap or under 0.25 eV in r²SCAN. A nearly gapless cell's index can be a fifth from the others'.", "check_against_measurements": {"summary": "Against measurements on chalcogenide films and glasses, this method's mean error, and its root-mean-square error in a change, were: density 3% low and 4% (32 cases, and 1 with no value); Young's modulus 14% low and 20% (32 cases); index 7% high and 11% (18 cases); dielectric constant κ 4% high and 24% (8 cases, and 2 with no value); Tauc gap 22% low and 29% (27 cases). Over amorphous materials of all sorts, they were 1% high and 2% for 50 bond lengths, and 1% high and 13% for 53 coordination numbers. Between like materials the Tauc gap did no better than predicting no change. There were too few cases to judge dielectric constant κ. No formation energy or thermal conductivity was compared.", "properties": {"density": {"bar": "met", "least_change_taken_as_resolved": "10%"}, "Young's modulus": {"bar": "missed, with an error in a change of 20%, against a bar of 13% and 44% for predicting no change", "least_change_taken_as_resolved": "22%"}, "refractive index": {"bar": "missed, with an error in a change of 11%, against a bar of 3.5% and 22% for predicting no change", "least_change_taken_as_resolved": "13%"}, "mean bond length": {"bar": "missed, with an error in a change of 2.7% among films, against a bar of 2% and 22% for predicting no change", "least_change_taken_as_resolved": "4%"}, "mean coordination number": {"bar": "missed, with an error in a change of 13% (15% among films), against a bar of 10% and 69% for predicting no change", "least_change_taken_as_resolved": "17%"}}, "failed": {"Tauc gap, between like materials": "an error in a change of 29%, against a bar of 9% and 24% for predicting no change"}}, "atoms_in_the_cell": {"Ge": 39, "S": 8, "Se": 53}, "density_g_per_cm3": 4.264, "youngs_modulus_gpa": 18.697, "mean_coordination": 2.74, "mean_bond_length_angstrom": 2.384, "formation_energy_ev_per_atom": -0.201, "static_dielectric_constant": 10.428, "refractive_index": 2.671, "tauc_gap_ev": 1.564, "bulk_modulus_gpa": 14.64, "shear_modulus_gpa": 7.263, "electronic_dielectric_constant": 6.856, "hse06_gap_between_levels_at_gamma_ev": 1.337, "failures": [], "structure_from_the_learned_potential": {"cubic_cell_side_angstrom": 14.057, "positions_angstrom": {"Ge": [[6.623, 3.839, 13.134], [2.478, 8.765, 0.648], [7.056, 10.86, 3.582], [4.259, 5.983, 3.841], [13.836, 8.249, 3.184], [11.952, 7.318, 10.368], [7.148, 5.337, 10.577], [13.179, 3.333, 8.844], [6.193, 9.066, 0.729], [10.573, 3.828, 6.267], [11.761, 13.652, 10.506], [10.551, 9.63, 3.385], [10.056, 10.36, 10.945], [6.076, 0.424, 8.814], [0.975, 5.737, 11.875], [2.435, 5.803, 6.598], [13.248, 10.964, 5.582], [5.887, 8.055, 7.732], [5.842, 5.555, 7.432], [4.12, 3.049, 5.791], [9.848, 2.547, 1.519], [2.9, 1.569, 1.581], [11.16, 5.951, 2.932], [13.173, 0.28, 6.773], [2.099, 12.588, 7.271], [9.625, 1.419, 8.458], [9.0, 7.915, 8.523], [13.257, 1.041, 0.868], [1.074, 0.132, 12.024], [1.362, 2.562, 12.706], [3.54, 9.437, 11.578], [3.33, 13.126, 9.367], [4.311, 11.99, 1.453], [10.673, 12.538, 13.303], [5.532, 12.144, 6.636], [1.128, 7.079, 9.719], [6.451, 2.157, 1.684], [1.303, 13.317, 3.945], [8.808, 6.446, 1.006]], "S": [[1.635, 3.67, 10.852], [10.733, 6.585, 8.625], [13.576, 8.686, 9.778], [8.515, 4.663, 12.242], [10.688, 0.557, 12.138], [13.051, 12.916, 4.452], [6.081, 8.94, 2.974], [8.003, 7.503, 6.632]], "Se": [[7.47, 4.213, 8.548], [3.469, 13.824, 0.188], [2.99, 3.432, 0.161], [0.066, 11.457, 7.782], [13.255, 2.998, 13.628], [11.305, 6.108, 0.624], [8.574, 11.676, 12.087], [12.928, 6.427, 4.379], [9.138, 11.353, 2.539], [2.386, 12.238, 11.31], [10.102, 3.98, 3.653], [7.324, 10.777, 5.952], [8.196, 8.484, 13.795], [7.91, 0.966, 10.119], [12.404, 9.671, 1.916], [6.28, 4.498, 1.338], [6.063, 4.64, 5.191], [5.546, 12.032, 9.144], [3.698, 7.59, 5.695], [6.051, 0.407, 6.436], [10.768, 13.39, 8.358], [10.646, 8.346, 12.034], [1.756, 0.581, 6.106], [4.461, 7.634, 13.958], [3.695, 4.43, 8.072], [1.361, 7.073, 1.881], [9.073, 1.847, 6.24], [12.214, 11.444, 11.276], [4.064, 1.297, 9.723], [2.653, 10.524, 2.251], [4.574, 1.726, 3.206], [5.674, 12.755, 3.263], [6.6, 1.5, 13.447], [8.205, 1.266, 2.894], [3.152, 8.316, 9.441], [11.094, 9.991, 5.702], [3.492, 11.179, 5.972], [0.778, 1.52, 2.759], [12.876, 2.736, 6.281], [9.359, 7.542, 3.438], [5.804, 11.226, 13.878], [7.232, 7.702, 10.194], [0.86, 9.453, 4.924], [5.081, 4.731, 11.583], [9.478, 10.228, 8.661], [11.281, 0.551, 1.961], [12.632, 5.279, 11.278], [1.335, 9.222, 12.723], [2.285, 4.449, 4.635], [13.902, 13.13, 13.768], [0.359, 6.189, 7.562], [13.846, 0.63, 9.972], [10.784, 3.122, 9.549]]}}, "structure_relaxed_by_dft": {"cubic_cell_side_angstrom": 14.15, "positions_angstrom": {"Ge": [[6.764, 3.891, 13.346], [2.5, 8.761, 0.581], [7.095, 10.978, 3.499], [4.401, 5.894, 3.909], [13.884, 8.258, 3.132], [12.03, 7.417, 10.539], [7.149, 5.371, 10.737], [13.31, 3.217, 8.859], [6.147, 9.175, 0.647], [10.636, 3.87, 6.582], [12.036, 13.793, 10.29], [10.653, 9.752, 3.442], [10.211, 10.562, 11.014], [6.068, 0.246, 8.935], [1.027, 5.789, 11.91], [2.459, 5.826, 6.642], [13.501, 11.029, 5.443], [5.822, 8.046, 7.789], [5.816, 5.533, 7.585], [4.133, 3.009, 5.914], [9.842, 2.632, 1.667], [2.884, 1.826, 1.682], [11.046, 6.018, 2.981], [13.243, 0.305, 6.91], [2.154, 12.646, 7.263], [9.632, 1.366, 8.502], [8.954, 7.961, 8.709], [13.281, 1.137, 0.932], [1.695, 0.126, 12.551], [1.303, 2.631, 13.025], [3.539, 9.512, 11.423], [3.315, 12.847, 9.443], [4.247, 12.072, 1.347], [11.047, 12.815, 13.219], [5.54, 12.145, 6.593], [1.117, 7.102, 9.692], [6.508, 2.164, 1.813], [1.45, 13.429, 3.883], [8.62, 6.8, 1.148]], "S": [[1.566, 3.634, 11.072], [10.69, 6.62, 8.899], [13.643, 8.714, 9.778], [8.603, 4.675, 12.308], [11.085, 0.697, 11.95], [13.347, 12.842, 4.164], [6.076, 9.087, 2.904], [8.022, 7.535, 6.778]], "Se": [[7.457, 4.222, 8.712], [3.579, 0.008, 0.216], [2.934, 3.736, 0.368], [0.095, 11.503, 7.691], [13.293, 3.202, 13.997], [11.012, 6.17, 0.652], [8.813, 11.941, 12.178], [12.947, 6.413, 4.288], [9.231, 11.464, 2.562], [2.171, 11.643, 11.044], [10.078, 4.056, 3.814], [7.33, 10.801, 5.876], [8.213, 8.731, 13.839], [7.915, 0.902, 10.168], [12.43, 9.662, 1.875], [6.621, 4.519, 1.495], [6.133, 4.584, 5.364], [5.608, 11.909, 9.057], [3.826, 7.569, 5.73], [6.082, 0.321, 6.539], [10.766, 13.426, 8.3], [10.82, 8.589, 12.191], [1.73, 0.561, 6.163], [4.509, 7.559, 0.087], [3.651, 4.416, 8.177], [1.31, 7.097, 1.818], [9.065, 1.925, 6.327], [12.437, 11.605, 11.196], [4.043, 0.928, 9.982], [2.586, 10.614, 2.133], [4.585, 1.765, 3.307], [5.694, 12.865, 3.111], [6.679, 1.543, 13.649], [8.228, 1.275, 3.063], [3.06, 8.381, 9.221], [11.33, 10.108, 5.711], [3.493, 11.266, 5.845], [0.783, 1.567, 2.85], [12.962, 2.791, 6.335], [9.365, 7.728, 3.58], [5.688, 11.309, 13.817], [7.161, 7.742, 10.354], [0.929, 9.38, 4.842], [5.134, 4.748, 11.846], [9.432, 10.279, 8.787], [11.297, 0.585, 1.982], [12.717, 5.407, 11.491], [1.373, 9.149, 12.722], [2.341, 4.46, 4.674], [14.097, 13.362, 13.998], [0.36, 6.272, 7.491], [14.029, 0.705, 9.477], [10.829, 3.137, 9.485]]}}, "run_times": ["melt and quench on a learned NEP in LAMMPS, and an anneal on PET-MAD-S 1.6, 6 runs (100 atoms): 791 to 1,553 s each on 4 vCPUs (AMD EPYC).", "r²SCAN+rVV10 relaxation in VASP, 6 runs (100 atoms): 413 to 3,559 s each on 16 vCPUs (AMD EPYC).", "r²SCAN response to a field in VASP, 4 runs (100 atoms): 1,099 to 2,267 s each on 16 vCPUs (AMD EPYC, Intel Xeon).", "r²SCAN+rVV10 force constants in VASP, 4 runs (100 atoms): 463 to 711 s each on 16 vCPUs (AMD EPYC).", "r²SCAN+rVV10 elastic constants in VASP, 6 runs (100 atoms): 854 to 1,488 s each on 16 vCPUs (AMD EPYC, Intel Xeon).", "HSE06 levels in VASP, 4 runs (100 atoms): 123 to 254 s each on 16 vCPUs (AMD EPYC).", "r²SCAN optical spectrum in VASP, 4 runs (100 atoms): 402 to 1,137 s each on 16 vCPUs (AMD EPYC, Intel Xeon)."]}